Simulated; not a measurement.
{"formula": "Ti5Co7", "space_group": "P-3m1", "property": "relaxed structure and formation energy", "method": {"name": "r²SCAN", "program": "dft", "known_error": "On magnetic metals in our tests, it missed measured formation enthalpies by 0.08 eV per atom and volumes by 2% on average. Its competing phases and elements may have used any of our builds. Put on one zero, their energies agreed within 0.13 meV per atom in nine of ten, but about one magnetic run in fifty ended in another state."}, "notes": ["A learned potential took the relaxation's first steps, and DFT finished it. No distortion of lower symmetry was looked for, except any that an order of spins or orbitals brings, so the crystal may be unstable against one.", "The hull is built from a list of measured and predicted phases of these elements, in the same method. Most of those were relaxed by a learned potential and then loosely by DFT, which in a few left the potential's cell as it was.", "In our tests the cohesive energies of 22 transition metals missed by 0.4 eV per atom on average, and a compound carries its elements' errors in proportion.", "The states at the Fermi level are averaged over about 0.1 eV.", "A label such as Ti1 counts that element's sites, in the structure's order.", "The formation energy is relative to ω-Ti (lower in r²SCAN than its usual form) and ferromagnetic fcc Co (lower in r²SCAN than its usual form).", "Our list of phases has no other structure of this formula, so none was compared.", "r²SCAN puts the magnetic metals Cr, Fe and Co too low in energy beside many of their compounds, so one that has been made can seem unstable, most of all where that element is among its competing phases. In our tests, the formation energies of CoSb, Co₂P, Zr₂Co, HfCo₂, FeGe, FeSi and Cr₃Si lay about 0.1 to 0.2 eV per atom above measured ones, but those of Pt's alloys with Cr or Fe (CrPt₃, FePt, FePt₃ and Fe₃Pt) lay about as far below.", "r²SCAN can give a metal moments that are too large, or that the real one lacks, and can choose the wrong order."], "structure": {"cell": {"a": 4.834, "c": 7.611}, "sites": [["Ti", "1a", 0, 0, 0], ["Ti", "2d", "1/3", "2/3", 0.0668], ["Ti", "2d", "1/3", "2/3", 0.447], ["Co", "1b", 0, 0, 0.5], ["Co", "6i", 0.1721, 0.8279, 0.7469]], "relaxed_in": "r²SCAN", "before_relaxation": {"source": "a guess, made by putting other elements into another crystal's structure, and relaxing or resizing it with learned potentials", "space_group": "P-3m1", "cell": {"a": 4.811, "c": 7.599}, "sites": [["Ti", "1a", 0, 0, 0], ["Ti", "2d", "1/3", "2/3", 0.0606], ["Ti", "2d", "1/3", "2/3", 0.4345], ["Co", "1b", 0, 0, 0.5], ["Co", "6i", 0.1727, 0.8273, 0.7442]]}}, "values": {"formation_energy_eV_per_atom": -0.21, "energy_above_hull_meV_per_atom": 130, "cohesive_energy_eV_per_atom": 4.92, "band_gap_eV": 0.0, "states_at_fermi_level_per_eV_per_atom": 0.97, "unenhanced_sommerfeld_coefficient_mJ_per_K2_per_mol_of_atoms": 2.28, "density_g_per_cm3": 7.03, "volume_Å3_per_atom": 12.84, "magnetic_order": "antiferromagnetic", "kind_of_order_is_decided_in_this_method": true, "net_moment_μB_per_formula_unit": 0.0, "dimensions_of_bonding": 3, "is_polar": false, "nearest_neighbours_Å": {"Co–Co": 2.34, "Ti–Co": 2.41}, "neighbours": {"Ti1": "6 Co at 2.41 Å and 6 Ti at 2.84 Å [icosahedron]", "Ti2": "9 Co (3 at 2.78 and 6 at 2.80 Å) and 7 Ti (3 at 2.84, 1 at 2.89 and 3 at 2.97 Å)", "Ti3": "12 Co (3 at 2.65, 3 at 2.82 and 6 at 2.83 Å) and 4 Ti (1 at 2.89 and 3 at 2.91 Å)", "Co1": "6 Co at 2.37 Å and 6 Ti at 2.82 Å [icosahedron]", "Co2": "5 Co (2 at 2.34, 1 at 2.37 and 2 at 2.50 Å) and 7 Ti at 2.41 to 2.83 Å [icosahedron]"}, "lowest_mixture_of_other_formulas": [{"formula": "TiCo", "space_group": "Pm-3m", "share_of_atoms": 0.833, "formation_energy_eV_per_atom": -0.408, "structure_is_from": "the Materials Project"}, {"formula": "Co", "share_of_atoms": 0.167}], "energy_above_that_mixture_meV_per_atom": 130}, "notes_on_the_results": {"notes": ["The relaxed crystal is itself among the listed phases, one built by analogy with a form of Ti₅Mn₇."]}, "run_times": {"relaxation_and_ground_state": ["The learned potential PET-OMat, first guess at the structure, which DFT may not use (12 atoms): 13 s on 4 vCPUs (AMD EPYC).", "r²SCAN single point (12 atoms, 75 k-points, spin-polarised): 55 s on 4 vCPUs (Intel Xeon).", "r²SCAN single point (12 atoms, 288 k-points, spin-polarised, light settings): 3.5 min on 16 vCPUs (AMD EPYC).", "r²SCAN single point (12 atoms, 288 k-points, spin-polarised, light settings): 6.8 min on 32 vCPUs (Intel Xeon).", "r²SCAN relaxation, 2 runs (spin-polarised): 10 s (12 atoms, 288 k-points, 6 steps) and 1.7 min (24 atoms, 400 k-points, 5 steps) on 16 vCPUs.", "r²SCAN single point, 12 runs (12 atoms, 288 k-points, light settings): from 14 s to 63 s (spin-polarised) on 4 vCPUs (Intel Xeon), summing to 8.2 min.", "r²SCAN single point, 40 runs (spin-polarised): from 9 s (24 atoms, 144 k-points, light settings) to 2.3 min (12 atoms, 288 k-points, light settings) on 16 vCPUs, summing to 26 min.", "r²SCAN single point with band energies (24 atoms, 400 k-points, bands at 116 k-points, spin-polarised): 3.2 min on 16 vCPUs (Intel Xeon).", "Together these used 13 vCPU-hours."]}}